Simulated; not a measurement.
{"formula": "Sr5(O2)(PO4)3", "space_group": "P6_3/m", "property": "orbital make-up of the electronic states", "method": {"name": "r²SCAN, with Löwdin's projections of the states", "program": "our DFT code", "known_error": "In our tests on 61 crystals, our DFT code and VASP agreed within 0.05 eV on a centre and 1 point on a share nine times in ten, but another choice of orbitals often changes a share by 10 to 60% of itself, and typically moves a centre by 0.1 eV, or by 0.3 for an early metal's d and 0.7 for a metal's p."}, "notes": ["Our DFT code projects the states on free atoms' orbitals, made orthogonal by Löwdin's method, and our own script averages over energy, so counts and shares are approximate.", "A shell's centre is the mean energy of the middle 80% of its filled states, over all its element's atoms, and its marks are the means around their 10% and 90% points. Its count includes its share of the bonds, so a formally empty shell has one too.", "What a shell has below the lowest energy that is counted, as in the 2s bands of N, O and F, is left out, so its count can be short.", "Energies are from the Fermi level, and states are counted down to −12 eV. A shell may have gaps between its marks, so its centre is a mean and needn't be a level. Weight in a distant band can pull a mark far out, and the centre too.", "Densities of states are of both spins, and are converged to about 5%, except beside narrow peaks and in dips. Those at the Fermi level are averaged over about 0.1 eV, so beside a steep edge they take in its tail.", "The rest of the states lies in shells that aren't named, such as most elements' outer s, or in no orbital, as between the atoms. Most metals' empty p shells aren't projected on, so their neighbours' counts and shares take in part of that weight.", "The empty d shell of Sr is projected on for the shares, and not for the counts.", "The d shell of Sr is wide enough to take in part of the neighbours' states, so its weight at the Fermi level can be too high.", "The remaining notes are on the crystal's structure and ground state.", "r²SCAN can give a metal moments that are too large, or that the real one lacks, and can choose the wrong order."], "caution": "The crystal's structure or ground state is in some doubt; see the notes after the results.", "structure": {"cell": {"a": 9.777, "c": 7.273}, "sites": [["Sr", "4f", "1/3", "2/3", 0.0001], ["Sr", "6h", 0.0121, 0.2553, 0.25], ["P", "6h", 0.4026, 0.3694, 0.25], ["O", "4e", 0, 0, 0.0908], ["O", "6h", 0.1477, 0.6673, 0.25], ["O", "6h", 0.5344, 0.1196, 0.25], ["O", "12i", 0.0866, 0.3492, 0.5782]], "relaxed_in": "r²SCAN", "starting_structure": "a calculated one from the Alexandria database"}, "values": {"filled_shells": {"P 3p": {"electrons_per_atom": 1.0, "centre_eV": -5.91, "lower_mark_eV": -6.3, "upper_mark_eV": -4.5}, "O 2p": {"electrons_per_atom": 5.0, "centre_eV": -3.72, "lower_mark_eV": -6.7, "upper_mark_eV": -1.6}}, "states_at_the_fermi_level_per_eV_per_atom": 0.065, "mean_states_per_eV_per_atom_in_ranges_from_the_fermi_level": {"−1.5 to 0 eV": 0.11, "−0.3 to 0 eV": 0.079, "0 to 0.3 eV": 0.076, "0 to 1.5 eV": 0.03}, "shares_at_the_fermi_level_percent": {"O 2p": 93, "Sr 4d": 5, "the rest": 2}, "states_at_the_fermi_level_per_eV_per_atom_of_its_element": {"Sr 4d": 0.013, "P 3p": 0.0, "O 2p": 0.095}}, "ground_state": {"method": "r²SCAN", "program": "our DFT code", "energy_above_hull_meV_per_atom": 0, "magnetic_order": "antiferromagnetic"}, "notes_on_the_results": {"notes": ["Within 1.5 eV of the Fermi level the density of states, per eV and atom and averaged over about 0.1 eV, is highest (0.81) at the lower end of that range. Within 1.5 eV of the Fermi level it is lowest (0.000) at the upper end of that range.", "The remaining notes are on the crystal's structure and ground state.", "The crystal's O₂ or O₃ groups have unpaired electrons, which r²SCAN spreads into a band. The superoxides of K, Rb and Cs are really insulators (Kováčik et al., 2012, arXiv:1206.1423), and this crystal may well be one too."]}, "run_times": {"this_property": ["Our DFT code, r²SCAN single point with density of states, 2 runs (88 atoms, 36 k-points, 252-point k-mesh for the density of states, spin-polarised): 25 to 26 min each on 16 vCPUs.", "Of these, the runs added for the analysis of the shells (methods run: r²SCAN) used 6.7 vCPU-hours.", "Of these, the runs added for the analysis of the Fermi level (methods run: r²SCAN) used 6.8 vCPU-hours.", "A calculation may also rest on runs that weren't added for it."]}}